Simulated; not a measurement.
{"formula": "Hf", "space_group": "P6_3/mmc", "property": "sound speeds, the Debye temperature, and rough estimates of the thermal conductivity", "method": {"name": "Christoffel's equation for sound, starting from the crystal as relaxed in r²SCAN", "program": "VASP 6.6.1", "run_in": "r²SCAN", "by_quantity": ["Debye temperature, longitudinal speed of sound, transverse speed of sound: r²SCAN, from the elastic constants"], "in_general": "The elastic constants, from strained cells in the ground state's own method, give the speeds and the Debye temperature. Cahill's model gives the conductivity of a glass, and Slack's formula a rough one for the crystal, with no scattering calculated and the anharmonicity guessed from Poisson's ratio. In our test on 51 measured crystals, with r²SCAN's elastic constants, Slack's was typically off by a factor of 2.6, either way. The ground state's own program gives the stresses. Our own scripts fit the elastic constants to them, and apply the published formulas."}, "values": {"longitudinal_sound_speed_of_a_polycrystal_in_km/s": 3.84, "shear_sound_speed_of_a_polycrystal_in_km/s": 2.16, "Debye_mean_of_the_sound_speeds_in_km/s": 2.4, "highest_sound_speed_in_any_direction_in_km/s": 3.94, "lowest_sound_speed_in_any_direction_in_km/s": 2.13, "acoustic_impedance_of_a_polycrystal_in_MRayl": 51.1, "Debye_temperature_from_the_elastic_constants_in_K": 254, "least_lattice_thermal_conductivity_at_300_K_by_Cahill's_model_in_W/(m_K)": 0.55, "lattice_thermal_conductivity_at_300_K_by_Slack's_formula_in_W/(m_K)": null}, "structure": {"cell": {"a": 3.194, "c": 5.039}, "sites": [["Hf", "2c", "1/3", "2/3", 0.25]], "relaxed_in": "r²SCAN", "starting_structure": "a measured one from the Crystallography Open Database"}, "notes_on_the_results": {"notes": ["Sound, from the elastic constants by VASP's r²SCAN: in a polycrystal 3.84 km/s lengthwise and 2.16 in shear, from a bulk modulus of 113 GPa, a shear modulus of 62.2 GPa and a density of 13.32 g/cm³. Its acoustic impedance is 51.1 MRayl.", "The three waves' speeds in km/s are 3.83, 2.14 and 2.13 along a; 3.94, 2.14 and 2.14 along c. Over all directions they range from 2.13 to 3.94.", "Debye temperature: 254 K, from a mean speed of 2.40 km/s, which is over the single crystal's directions and weights the slowest waves most.", "Cahill's model gives 0.55 W/(m K) at 300 K for the conductivity that its lattice would have as a glass, which is roughly the least that it could have.", "In r²SCAN it is a metal, whose electrons carry and scatter heat, so Slack's estimate is left out."]}, "run_times": {"this_calculation": ["The learned potential PET-OMat, finite-difference Hessian to precondition DFT's relaxation, 4 runs (2 atoms): 1 to 11 s each on 4 vCPUs (AMD EPYC), summing to 23 s.", "VASP, r²SCAN relaxation in a fixed cell for the elastic constants, 2 runs (2 atoms, 10,816 k-points, 1 step): 59 to 60 s each on 16 vCPUs.", "VASP, r²SCAN relaxation in a fixed cell for the elastic constants, 2 runs (2 atoms, 10,816 k-points, 3 steps): 13 min each on 32 vCPUs.", "Together these used 15 vCPU-hours."]}}